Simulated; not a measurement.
{"formula": "YCoPdGe2", "space_group": "I-4m2", "property": "plasma frequency and Fermi velocity", "method": {"name": "r²SCAN", "program": "The DFT code and BoltzTraP2 26.3.1", "known_error": "In our tests on 28 metals, its plasma frequencies missed the measured ones by 13% in the median and were mostly too high, most of all in the magnets Fe and FeSn, at 1.7 and 2.6 times the measured."}, "notes": ["BoltzTraP2 interpolated the bands from 558 irreducible k-points. The sums over the Fermi surface are at 300 K, without spin–orbit coupling, averaged over magnetic domains. The plasma frequency is Drude's, unscreened. All electrons are taken to have one mean free path λ, which isn't calculated. Correlations that make electrons heavier are left out.", "These are the figures of the magnetic order that is given, and can change much with that order.", "The remaining notes are on the crystal's structure and ground state.", "r²SCAN puts the magnetic metals Cr, Fe and Co too low in energy beside many of their compounds, so one that has been made can seem unstable, most of all where that element is among its competing phases.", "r²SCAN can give a metal moments that are too large, or that the real one lacks, and can choose the wrong order."], "values": {"plasma_frequency_eV": 3.53, "rms_fermi_velocity_1e5_m_per_s": 4.72, "resistivity_times_mean_free_path_1e-16_ohm_m2": 19.4, "lowest_plasma_frequency_eV": 2.87, "highest_plasma_frequency_eV": 4.58, "resistivity_times_mean_free_path_along_best_axis_1e-16_ohm_m2": 12.3, "resistivity_times_mean_free_path_along_worst_axis_1e-16_ohm_m2": 27.4}, "structure": {"cell": {"a": 4.118, "c": 10.15}, "sites": [["Y", "2a", 0, 0, 0], ["Co", "2c", 0, 0.5, 0.25], ["Pd", "2d", 0, 0.5, 0.75], ["Ge", "4e", 0, 0, 0.3776]], "relaxed_in": "r²SCAN", "starting_structure": "a calculated one from the Alexandria database"}, "ground_state": {"method": "r²SCAN", "program": "dft", "energy_above_hull_meV_per_atom": 9, "magnetic_order": "antiferromagnetic"}, "notes_on_the_results": {"notes": ["The plasma frequency is 2.87 eV in the ab plane and 4.58 along c, with a root mean square of 3.53. On their own k-mesh, these sums have 0.37 states per eV and atom at the Fermi level.", "The resistivity times λ is 27.4 × 10⁻¹⁶ Ω m² in the ab plane and 12.3 along c, with a harmonic mean of 19.4."]}, "run_times": {"this_property": ["r²SCAN single point with band energies, 5 runs (10 atoms, 576 k-points, spin-polarised): from 34 s (bands at 84 k-points) to 86 s (bands at 558 k-points) on 16 vCPUs (AMD EPYC), summing to 5.0 min.", "BoltzTraP2, band interpolation and Boltzmann transport, 3 runs (10 atoms, 10 bands): from 5 s (84 irreducible k-points) to 7 s (558 irreducible k-points) on 4 vCPUs (AMD EPYC), summing to 18 s.", "Together these used 81 vCPU-minutes."]}}